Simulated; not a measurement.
{"formula": "Ba8Pd2As", "space_group": "P-1", "property": "electric field gradients and quadrupole couplings", "method": {"name": "r²SCAN+rVV10", "program": "dft", "known_error": "These runs use the DFT code's usual PAW data, as the ground state did."}, "notes": ["The gradients are for atoms at rest. Vzz is the tensor's principal value of largest size. A coupling is the size of eQVzz/h, for the isotope's tabulated quadrupole moment Q (Stone, IAEA, INDC(NDS)-0833, 2021). A site's number counts its element's sites in the structure's order.", "The remaining notes are on the crystal's structure and ground state.", "r²SCAN+rVV10 can give a metal moments that are too large, or that the real one lacks, and can choose the wrong order."], "caution": "Some of these results are doubtful; see the notes after them.", "structure": {"cell": {"a": 7.905, "b": 8.128, "c": 8.89, "alpha": 96.23, "beta": 116.06, "gamma": 104.73}, "sites": [["Ba", "2i", 0.0272, 0.7611, 0.6866], ["Ba", "2i", 0.2066, 0.2476, 0.8063], ["Ba", "2i", 0.2807, 0.7596, 0.1926], ["Ba", "2i", 0.4621, 0.2432, 0.316], ["Pd", "2i", 0.2595, 0.001, 0.5184], ["As", "1a", 0, 0, 0]], "relaxed_in": "r²SCAN+rVV10", "starting_structure": "a calculated one from the Alexandria database"}, "values": {"sites": {"Ba1": {"Vzz_1e21_V_per_m2": 6.98, "asymmetry": 0.74, "isotope": "137Ba", "quadrupole_coupling_size_MHz": 39.8, "highest_NQR_line_MHz": 21.6}, "Ba2": {"Vzz_1e21_V_per_m2": 6.86, "asymmetry": 0.77, "isotope": "137Ba", "quadrupole_coupling_size_MHz": 39.2, "highest_NQR_line_MHz": 21.4}, "Ba3": {"Vzz_1e21_V_per_m2": 6.71, "asymmetry": 0.79, "isotope": "137Ba", "quadrupole_coupling_size_MHz": 38.3, "highest_NQR_line_MHz": 21.1}, "Ba4": {"Vzz_1e21_V_per_m2": 6.85, "asymmetry": 0.75, "isotope": "137Ba", "quadrupole_coupling_size_MHz": 39.1, "highest_NQR_line_MHz": 21.3}, "Pd": {"Vzz_1e21_V_per_m2": null}, "As": {"Vzz_1e21_V_per_m2": -0.39, "asymmetry": 0.98, "isotope": "75As", "quadrupole_coupling_size_MHz": 2.91, "highest_NQR_line_MHz": 1.67}}}, "ground_state": {"method": "r²SCAN+rVV10", "program": "dft", "energy_above_hull_meV_per_atom": 56, "magnetic_order": "ferromagnetic"}, "notes_on_the_results": {"notes": ["In 10²¹ V/m², Vzz comes out as −1.68 (asymmetry 0.93) at Pd. That isn't given as a value, since it's what is left of large parts that cancel, on which our codes have disagreed.", "At Ba1, Ba2, Ba3 and Ba4, a coarser mesh of k-points may change the gradient by up to a quarter, or by 0.04 × 10²¹ V/m² where it is small.", "The gradients are those of the magnetic state, whose order, uneven filling of the orbitals or slight distortion can give a site a gradient or an asymmetry that the structure's symmetry forbids. Where it makes a site's atoms differ, the largest is given. Vzz runs from +6.65 to +6.98 at Ba1, from +6.56 to +6.86 at Ba2, from +6.43 to +6.71 at Ba3, from +6.32 to +6.85 at Ba4 and from −1.68 to +1.60 at Pd. An NQR line leaves out the hyperfine field of that order, which would split it.", "Where the asymmetry is near 1, Vzz's sign and axis say little.", "The remaining notes are on the crystal's structure and ground state.", "A distortion to a lower symmetry shifts atoms by up to 0.02 Å, which is averaged out in the structure that is given."]}, "run_times": {"this_property": ["r²SCAN+rVV10 single point with electric field gradients (11 atoms, 441 k-points, spin-polarised): 19 min on 16 vCPUs (Intel Xeon).", "r²SCAN+rVV10 single point with electric field gradients on a coarser k-mesh as a check (11 atoms, 210 k-points, spin-polarised): 8.1 min on 16 vCPUs (Intel Xeon).", "Together these used 7.3 vCPU-hours."]}}